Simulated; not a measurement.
{"formula": "K2Ag2SnTe4", "space_group": "Fmm2", "property": "Bader charges", "method": {"name": "r²SCAN+rVV10, with Bader's analysis of the density", "program": "our DFT code", "known_error": "In our tests on over 100 crystals, our DFT code's and VASP's mean charges of an element differed by 0.01 e in the median, and by about 0.3 e at most, in perchlorates, where our DFT code's match a calculation with all the electrons."}, "notes": ["A Bader charge is not an oxidation state: in a salt it's usually smaller, and in an alloy it also counts how the atoms share the space.", "Our own script averages the atoms' charges, and gives any maximum of the density on a bond between two like atoms of a non-metal or metalloid to those atoms.", "The values leave out spin–orbit coupling.", "The remaining notes are on the crystal's structure and ground state.", "r²SCAN+rVV10 puts Cu's and Ag's filled d levels too high, so such a compound's gap is typically 0.6 to 1.1 eV too narrow, and can close."], "structure": {"cell": {"a": 12.072, "b": 12.431, "c": 7.58}, "sites": [["K", "8b", 0.25, 0.25, 0], ["Ag", "8c", 0, 0.1133, 0.0958], ["Sn", "4a", 0, 0, 0.5197], ["Te", "8c", 0, 0.1761, 0.7451], ["Te", "8d", 0.1772, 0, 0.2828]], "relaxed_in": "r²SCAN+rVV10", "starting_structure": "a calculated one, made by putting other elements into a structure from the Materials Project or the Crystallography Open Database and relaxing it with the learned potential PET-OMat"}, "values": {"mean_charges_e": {"K": 0.8, "Ag": 0.11, "Sn": 0.8, "Te": -0.65}, "mean_basin_volumes_Å3": {"K": 21.9, "Ag": 22.5, "Sn": 24.2, "Te": 42.9}}, "ground_state": {"method": "r²SCAN+rVV10", "program": "our DFT code", "energy_above_hull_meV_per_atom": 1, "magnetic_order": "none"}, "run_times": {"this_property": ["Our DFT code, r²SCAN+rVV10 single point with Bader charges (9 atoms, 120 k-points): 43 s on 4 vCPUs (Intel Xeon)."]}}